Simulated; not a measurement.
{"material": "amorphous SiO₂/largely crystalline HfO₂ with an oxide layer of 75% Zr and 25% Pm", "family": "dipole layers between amorphous silica and largely crystalline hafnia", "design": {"dopant": "Zr", "codopant": "Pm", "share": 25}, "added_cations_1e14_per_cm2": {"Pm": 1.81, "Zr": 5.44}, "method": "Learned potentials made this structure. NEP89 quenched the two films, and PET-MAD relaxed them, and then, with every mass set to 25 u, melted the middle of the stack at 5000 K, held it at 3200 K for 4.5 ps, cooled it to 1400 K in 9 ps and then to 100 K, and relaxed it. r²SCAN in our DFT code at 500 eV (PAW, Γ point, dipole correction) then relaxed it for up to 12 steps, towards 0.12 eV/Å. Atoms tagged 0 stayed where the potentials put them, and those tagged 2 moved as one body. The undoped stacks' and crystalline oxides' values were calculated beforehand in our DFT code, with the same PAW files. A threshold shift is the vacuum step of a blank, which is the same stack with a layer of HfO₂, less this stack's. The learned potential is poor for open 4f shells, so it melted La in place of Pm, and only the DFT relaxation tells the two apart. There Pm is trivalent, with its 4f electrons held in the core, so their levels are left out of the gap.", "check_against_measurements": "This method missed its check: for six elements, differences between mean shifts were 0.32 V off, where 0.25 was allowed and predicting no change gives 0.44. That supports a large change's direction, and not its size. The other quantities are unchecked. No measured shift was compared for Pm. No measured shift was compared for Zr.", "limits": "There is no silicon channel, gate metal or fixed charge, and the layer was put at the interface by hand. The potentials have no explicit long-range electrostatics. PET-MAD's energies favour large dipoles more than r²SCAN's do, so it probably exaggerates differences between layers. The slab's free faces can set its gap. The melt's height is fixed by an assumed volume for each oxide, which the added thickness mostly repeats.", "note": "This is one small glass. Its step scatters from glass to glass by 0.6 to 1.2 V, depending on the layer, so only the mean of many is a prediction. A state's shares are as our DFT code divides it among the atoms, and another division would give other shares.", "caution": "Some of these results are doubtful; see the notes after them.", "zero_of_the_shifts": "The blank only adds HfO₂ to HfO₂, which should shift nothing, yet its vacuum step lies 0.26 ± 0.05 V from that of the stack with no layer, for an unknown cause. So the zero of these shifts is unsure by about that much, and those from the blank were mostly more negative than the measured ones. This layer's mean shift is negative from the blank and positive from the stack with no layer, so the calculation doesn't show which way it moves a threshold.", "threshold_shift_of_all_cells_V": {"mean": -0.224, "standard_error": 0.069, "cells": 126, "mean_from_the_stack_with_no_layer": 0.037}, "r2SCAN": {"vacuum_step_hafnia_less_silica_eV": -0.508, "slab_gap_eV": 3.731, "highest_filled_state_shares": {"O": 0.95, "Si": 0.01, "Hf": 0.02, "Zr": 0.01, "Pm": 0.0}, "lowest_empty_state_shares": {"O": 0.6, "Si": 0.37, "Hf": 0.0, "Zr": 0.02, "Pm": 0.01}, "threshold_shift_V": -1.085, "largest_force_left_eV_per_angstrom": 0.693, "dopants": {"Pm": {"effective_coordination_number": 4.71, "oxygen_bond_angstrom": 2.344, "share_of_its_oxygens_on_Si": 0.58, "share_of_its_oxygens_on_Hf": 0.33}, "Zr": {"effective_coordination_number": 5.28, "oxygen_bond_angstrom": 2.096, "share_of_its_oxygens_on_Si": 0.34, "share_of_its_oxygens_on_Hf": 0.59}}, "Si_O_Si_bridges": 39, "oxygens_on_one_Si": 17, "O_O_bonds": 0}, "structure_from_the_learned_potentials": {"cell_angstrom": [10.5, 10.5, 29.0], "elements": "O O O Si O Si O Si O O O Si Si O Si O Si O O Si O O O Si Si O O O Si Si O Si O Si O Si O Si O Si O O Si O Si O O O O Si O O O O O O O O O O Si O Si O Si O O O O O Si O O O O O Hf O Hf Hf Hf Hf O O O O Hf O O Hf O O Hf O O Hf O O Hf O O O Hf O O O O Hf O Hf Hf O O O Hf O Hf O Hf O Hf O O Hf O O O O O O O O O O Hf Hf O Hf O Hf O O Hf O O O O O O O Zr Pm O O Zr O O O O O Zr Pm Zr O O Zr Zr", "tags": "00010110010111000001011011011100011010101001101101001010110000110101000111112111221121212222221222112111212122122211121211122221211211212212211211111111111111111111111", "positions_angstrom": [[5.747, 2.725, 7.492], [1.735, 3.892, 5.523], [0.318, 4.396, 7.67], [6.377, 2.905, 8.954], [6.294, 5.914, 7.352], [6.98, 3.598, 12.852], [3.389, 7.816, 13.153], [0.259, 4.372, 6.042], [9.318, 0.576, 5.262], [7.131, 4.995, 12.058], [5.131, 6.697, 5.256], [4.013, 6.498, 12.415], [0.922, 4.995, 9.012], [2.178, 4.834, 17.088], [8.843, 1.992, 5.922], [10.344, 5.91, 5.639], [7.461, 5.685, 8.454], [9.013, 8.357, 5.902], [1.593, 8.544, 7.626], [6.874, 6.47, 11.492], [6.5, 4.325, 5.301], [5.775, 9.326, 9.532], [6.865, 1.404, 9.283], [5.953, 2.95, 5.903], [1.729, 7.905, 9.127], [7.414, 8.568, 15.104], [3.918, 0.04, 8.488], [2.833, 5.596, 11.842], [2.149, 8.14, 14.164], [4.332, 8.995, 8.831], [9.634, 3.344, 5.432], [9.035, 6.769, 6.104], [1.346, 0.962, 8.294], [4.198, 4.95, 14.851], [7.454, 10.392, 11.203], [6.416, 5.857, 5.723], [0.643, 4.326, 10.367], [2.049, 9.017, 6.143], [5.274, 3.348, 10.048], [10.226, 0.905, 8.325], [7.341, 6.514, 9.856], [4.352, 7.884, 7.595], [3.193, 3.701, 6.251], [1.818, 6.264, 8.805], [7.389, 2.742, 15.685], [0.735, 9.336, 5.286], [3.153, 8.379, 9.769], [0.297, 4.685, 13.633], [9.304, 1.963, 7.491], [4.653, 2.506, 11.35], [8.743, 6.346, 7.676], [9.842, 10.011, 7.598], [7.149, 3.884, 14.464], [4.4, 3.028, 5.338], [7.898, 7.49, 12.211], [3.531, 5.275, 6.732], [5.513, 2.962, 12.642], [3.127, 2.786, 11.62], [7.236, 1.981, 5.587], [2.794, 10.474, 6.251], [9.833, 9.723, 5.998], [7.792, 6.409, 5.148], [6.221, 0.267, 10.292], [4.942, 0.926, 11.028], [3.943, 6.858, 6.359], [9.771, 0.795, 9.86], [7.516, 4.09, 8.771], [0.696, 8.179, 13.518], [2.828, 7.73, 5.545], [3.059, 2.506, 7.374], [2.815, 0.906, 7.603], [5.294, 6.885, 11.459], [10.429, 3.888, 16.815], [5.704, 8.306, 20.239], [1.718, 1.783, 15.98], [0.215, 2.254, 18.669], [0.459, 5.577, 23.421], [2.865, 0.114, 19.682], [7.965, 4.492, 18.764], [0.824, 0.756, 19.807], [2.21, 8.242, 22.317], [7.458, 5.578, 23.421], [0.834, 10.489, 17.82], [9.474, 9.924, 12.603], [7.46, 6.83, 21.838], [2.121, 8.176, 20.236], [9.208, 8.241, 22.32], [2.688, 4.332, 14.612], [7.457, 4.106, 22.034], [5.706, 2.99, 22.324], [0.458, 9.356, 22.034], [9.207, 4.43, 23.849], [7.46, 0.326, 23.427], [7.456, 1.58, 21.846], [5.438, 3.208, 20.279], [0.458, 0.325, 23.428], [5.713, 9.678, 23.849], [2.208, 4.428, 23.851], [3.233, 3.092, 16.52], [3.514, 8.861, 17.552], [7.461, 9.359, 22.03], [9.48, 10.092, 15.611], [7.392, 7.547, 19.346], [0.519, 2.224, 12.317], [5.703, 1.622, 23.8], [8.029, 6.354, 17.821], [2.207, 6.87, 23.789], [1.11, 4.065, 18.752], [5.708, 6.873, 23.791], [3.957, 5.578, 23.42], [7.603, 10.169, 16.413], [3.955, 4.105, 22.031], [9.206, 9.677, 23.852], [9.21, 1.62, 23.8], [2.471, 10.454, 16.746], [2.105, 5.375, 19.934], [2.952, 6.856, 17.14], [2.206, 1.618, 23.802], [0.537, 6.903, 19.708], [5.706, 4.432, 23.846], [4.163, 1.777, 19.516], [4.092, 6.757, 18.824], [8.457, 1.021, 17.752], [2.206, 2.988, 22.326], [0.458, 6.829, 21.836], [3.959, 6.83, 21.836], [2.211, 9.676, 23.847], [7.338, 3.728, 17.026], [9.211, 6.871, 23.793], [4.508, 6.097, 16.0], [2.468, 9.472, 15.035], [0.458, 1.578, 21.844], [2.151, 2.622, 20.168], [6.428, 5.553, 19.587], [9.206, 2.99, 22.325], [3.891, 8.827, 19.54], [3.955, 1.579, 21.844], [5.711, 8.242, 22.317], [9.974, 5.11, 19.318], [3.96, 0.325, 23.427], [3.963, 9.358, 22.033], [9.459, 0.132, 20.168], [7.783, 1.022, 19.687], [0.458, 4.105, 22.034], [9.453, 6.669, 15.162], [3.83, 3.668, 18.456], [4.861, 5.62, 13.551], [9.236, 7.842, 20.112], [4.842, 3.607, 15.536], [1.085, 7.114, 17.842], [0.512, 5.341, 15.4], [8.864, 8.743, 10.475], [3.81, 1.339, 17.438], [2.017, 6.904, 15.265], [1.601, 3.94, 12.292], [6.581, 1.331, 15.779], [8.908, 2.286, 15.336], [8.428, 2.902, 19.914], [0.471, 8.151, 10.025], [5.763, 0.581, 19.508], [4.321, 5.049, 19.906], [7.204, 6.316, 15.677], [9.343, 8.652, 14.17], [7.211, 9.009, 18.004], [8.073, 2.588, 12.298], [10.209, 1.714, 16.698], [9.442, 1.27, 11.834]]}, "structure_after_r2SCAN": {"cell_angstrom": [10.5, 10.5, 29.0], "elements": "O O O Si O Si O Si O O O Si Si O Si O Si O O Si O O O Si Si O O O Si Si O Si O Si O Si O Si O Si O O Si O Si O O O O Si O O O O O O O O O O Si O Si O Si O O O O O Si O O O O O Hf O Hf Hf Hf Hf O O O O Hf O O Hf O O Hf O O Hf O O Hf O O O Hf O O O O Hf O Hf Hf O O O Hf O Hf O Hf O Hf O O Hf O O O O O O O O O O Hf Hf O Hf O Hf O O Hf O O O O O O O Zr Pm O O Zr O O O O O Zr Pm Zr O O Zr Zr", "tags": "00010110010111000001011011011100011010101001101101001010110000110101000111112111221121212222221222112111212122122211121211122221211211212212211211111111111111111111111", "positions_angstrom": [[5.747, 2.725, 7.492], [1.735, 3.892, 5.523], [0.318, 4.396, 7.67], [6.405, 2.873, 8.94], [6.294, 5.914, 7.352], [6.962, 3.521, 12.716], [3.332, 7.566, 13.094], [0.259, 4.372, 6.042], [9.318, 0.576, 5.262], [7.202, 4.959, 11.987], [5.131, 6.697, 5.256], [4.072, 6.304, 12.399], [0.96, 4.954, 9.032], [1.974, 4.206, 16.682], [8.843, 1.992, 5.922], [10.344, 5.91, 5.639], [7.461, 5.685, 8.454], [9.013, 8.357, 5.902], [1.593, 8.544, 7.626], [6.914, 6.426, 11.436], [6.5, 4.325, 5.301], [5.804, 9.301, 9.46], [6.9, 1.371, 9.232], [5.953, 2.95, 5.903], [1.749, 7.852, 9.102], [7.152, 8.257, 14.619], [3.918, 0.04, 8.488], [2.982, 5.32, 11.803], [1.989, 7.764, 14.021], [4.331, 8.996, 8.824], [9.634, 3.344, 5.432], [9.035, 6.769, 6.104], [1.346, 0.962, 8.294], [4.358, 4.405, 14.61], [7.506, 10.307, 11.132], [6.416, 5.857, 5.723], [0.679, 4.28, 10.383], [2.049, 9.017, 6.143], [5.273, 3.289, 10.006], [10.226, 0.905, 8.325], [7.365, 6.549, 9.818], [4.352, 7.884, 7.595], [3.193, 3.701, 6.251], [1.868, 6.219, 8.784], [7.178, 2.367, 15.415], [0.735, 9.336, 5.286], [3.151, 8.371, 9.755], [0.448, 4.417, 13.826], [9.304, 1.963, 7.491], [4.625, 2.422, 11.269], [8.743, 6.346, 7.676], [9.842, 10.011, 7.598], [7.148, 3.723, 14.34], [4.4, 3.028, 5.338], [7.997, 7.438, 12.078], [3.531, 5.275, 6.732], [5.436, 3.0, 12.554], [3.078, 2.554, 11.439], [7.236, 1.981, 5.587], [2.794, 10.474, 6.251], [9.833, 9.723, 5.998], [7.792, 6.409, 5.148], [6.283, 0.222, 10.236], [5.039, 0.868, 11.017], [3.943, 6.858, 6.359], [9.768, 0.719, 9.846], [7.516, 4.09, 8.771], [0.553, 7.711, 13.325], [2.828, 7.73, 5.545], [3.059, 2.506, 7.374], [2.815, 0.906, 7.603], [5.345, 6.817, 11.476], [10.037, 3.547, 16.772], [5.593, 7.784, 19.924], [1.493, 1.344, 15.872], [0.013, 1.696, 18.395], [0.315, 5.018, 23.09], [2.707, -0.424, 19.173], [7.959, 3.952, 18.439], [0.619, 0.185, 19.49], [2.066, 7.682, 21.986], [7.314, 5.019, 23.09], [0.558, 9.917, 17.543], [9.587, 9.708, 12.384], [7.315, 6.271, 21.507], [1.967, 7.644, 19.876], [9.064, 7.682, 21.988], [2.971, 3.661, 14.199], [7.312, 3.547, 21.702], [5.561, 2.431, 21.992], [0.313, 8.797, 21.703], [9.063, 3.871, 23.518], [7.316, -0.234, 23.096], [7.312, 1.02, 21.515], [5.317, 2.652, 19.934], [0.314, -0.235, 23.097], [5.569, 9.119, 23.518], [2.064, 3.868, 23.52], [3.162, 2.576, 16.141], [3.265, 8.238, 17.234], [7.317, 8.8, 21.699], [9.226, 9.713, 15.333], [7.24, 6.967, 18.993], [0.485, 2.096, 12.286], [5.559, 1.063, 23.469], [8.062, 5.752, 17.526], [2.062, 6.311, 23.458], [0.983, 3.494, 18.458], [5.564, 6.314, 23.46], [3.813, 5.018, 23.088], [7.323, 9.724, 16.049], [3.811, 3.545, 21.7], [9.062, 9.117, 23.521], [9.066, 1.061, 23.469], [2.293, 9.956, 16.612], [2.013, 4.866, 19.54], [2.816, 6.203, 16.913], [2.062, 1.058, 23.471], [0.375, 6.346, 19.391], [5.562, 3.873, 23.514], [4.022, 1.243, 19.137], [4.028, 6.249, 18.552], [8.205, 0.437, 17.484], [2.062, 2.428, 21.995], [0.314, 6.27, 21.505], [3.814, 6.271, 21.505], [2.067, 9.116, 23.516], [7.135, 3.072, 16.899], [9.066, 6.312, 23.462], [4.414, 5.477, 15.896], [2.203, 9.145, 14.838], [0.314, 1.018, 21.513], [2.022, 2.054, 19.836], [6.333, 5.014, 19.233], [9.062, 2.43, 21.994], [3.78, 8.269, 19.202], [3.811, 1.019, 21.513], [5.567, 7.682, 21.986], [9.9, 4.543, 19.202], [3.816, -0.234, 23.096], [3.819, 8.798, 21.702], [9.245, -0.412, 19.856], [7.611, 0.58, 19.444], [0.314, 3.545, 21.703], [9.13, 6.405, 14.91], [3.674, 3.144, 18.112], [4.985, 5.452, 13.533], [9.088, 7.307, 19.776], [4.968, 3.09, 15.377], [0.785, 6.333, 17.428], [0.115, 5.15, 15.559], [8.916, 8.715, 10.35], [3.747, 0.831, 17.057], [1.936, 6.508, 15.092], [1.677, 3.724, 12.341], [6.437, 0.907, 15.34], [8.732, 1.916, 15.097], [8.363, 2.385, 19.702], [0.464, 8.036, 9.969], [5.617, 0.027, 19.158], [4.246, 4.501, 19.581], [6.953, 6.219, 15.543], [9.181, 8.286, 13.83], [6.842, 8.167, 17.386], [7.954, 2.466, 12.069], [9.972, 1.17, 16.44], [9.407, 1.129, 11.831]]}, "notes_on_the_results": {"known_limit": "Where our DFT code holds a lanthanide's 4f shell in the core, it uses pslibrary's PAW files with an added f projector. That projector was set by agreement with VASP, so a repeat in VASP isn't wholly independent. "}, "run_times": ["melt and quench of 2 cells with the learned potential PET-MAD, 64 runs (167 atoms): 2,367 to 5,759 s each on 4 vCPUs (AMD EPYC, Intel Xeon).", "r²SCAN relaxation in our DFT code, 127 runs (167 atoms): 127 to 958 s each on 16 vCPUs (AMD EPYC, Intel Xeon).", "HSE06 single point in our DFT code, 4 runs (167 atoms): 510 to 1,216 s each on 16 vCPUs (AMD EPYC, Intel Xeon)."]}